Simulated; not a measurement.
{"formula": "Ag3Cl2F", "space_group": "I4/mmm", "property": "phonon spectrum", "method": {"name": "harmonic phonons by finite displacements in r²SCAN", "program": "Our DFT code for the forces and phonopy 4.13 for the interpolation, with our own scripts for the force constants and sums", "known_error": "In our tests of r²SCAN, 11 of 136 crystals with a measured structure had an imaginary mode, and in 7 crystals whose lowest mode was at 20i to 73i cm⁻¹, VASP's lay within 9 cm⁻¹ of it."}, "notes": ["The force constants are from frozen waves at 10 distinct wavevectors, on a superlattice that is at least 10 Å across.", "The LO–TO splitting is from Born charges and ε∞ found by perturbation theory in our DFT code with r²SCAN.", "The optical frequencies at Γ are without the shift of the longitudinal modes.", "The zone's boundary is listed only where a wave doubles the cell.", "The dispersion's lines are in the reciprocal axes of the conventional cell, and run from Γ up to the wave that doubles the primitive cell. A point with * is interpolated, which is least sure for the lowest branches, and can make a real mode imaginary. At ζ = 0 the longitudinal modes have their shift for that direction. A mode with * that lies below the lowest calculated one may be the interpolation's own error.", "A negative frequency is an imaginary one.", "Wavevectors q are in the reciprocal axes of the conventional cell.", "The remaining notes are on the crystal's structure and ground state.", "r²SCAN puts Cu's and Ag's filled d levels too high, so such a compound's gap is typically 1 to 2 eV too narrow, and can close."], "caution": "Some of these results are doubtful; see the notes after them.", "structure": {"cell": {"a": 3.843, "c": 15.645}, "sites": [["Ag", "2a", 0, 0, 0], ["Ag", "4e", 0, 0, 0.3487], ["Cl", "4e", 0, 0, 0.1629], ["F", "2b", 0, 0, 0.5]], "relaxed_in": "r²SCAN", "starting_structure": "a calculated one, made by putting other elements into a structure from the Materials Project or the Crystallography Open Database and relaxing it with the learned potential PET-OMat"}, "values": {"has_imaginary_modes": true, "most_imaginary_frequency_cm-1": -24, "most_imaginary_at": "q = (1/2, 0, 0)", "highest_frequency_cm-1": 316, "optical_frequencies_at_gamma_cm-1": [14, 14, 25, 25, 28, 28, 64, 95, 153, 153, 160, 160, 187, 195, 287], "highest_longitudinal_frequency_at_gamma_cm-1": 316, "frequencies_at_zone_boundary_cm-1": {"q = (1/2, 0, 1/2)": [-24, 22, 30, 35, 52, 55, 74, 75, 78, 82, 91, 101, 106, 169, 180, 196, 214, 278], "q = (0, 0, 1)": [5, 5, 14, 14, 22, 22, 33, 33, 42, 64, 90, 148, 148, 164, 164, 177, 226, 315], "q = (1/2, 1/2, 0)": [22, 25, 25, 33, 38, 43, 47, 55, 66, 67, 86, 151, 186, 190, 197, 201, 203, 275]}, "dispersion_cm-1": {"(ζ, 0, 0)": {"ζ = 0": [0, 0, 0, 14, 25, 25, 28, 28, 64, 95, 101, 153, 160, 160, 187, 193, 195, 287], "ζ = 1/4*": [-23, 14, 22, 37, 38, 39, 52, 66, 69, 89, 99, 131, 136, 168, 185, 199, 200, 281], "ζ = 1/3*": [-26, 19, 23, 42, 48, 49, 49, 71, 82, 93, 98, 115, 117, 169, 184, 202, 203, 279], "ζ = 1/2": [-24, 22, 28, 42, 47, 57, 73, 76, 77, 82, 95, 95, 107, 166, 180, 202, 211, 278], "ζ = 3/4*": [-22, 23, 31, 31, 34, 39, 43, 53, 74, 77, 97, 126, 141, 157, 167, 196, 222, 292], "ζ = 1": [5, 5, 14, 14, 22, 22, 33, 33, 42, 64, 90, 148, 148, 164, 164, 177, 226, 315]}, "(ζ, ζ, 0)": {"ζ = 0": [0, 0, 0, 14, 25, 25, 28, 28, 64, 95, 101, 153, 160, 160, 187, 193, 195, 287], "ζ = 1/24*": [-2, 4, 16, 16, 25, 29, 30, 31, 63, 94, 100, 154, 159, 161, 187, 193, 195, 286], "ζ = 1/8*": [8, 10, 24, 29, 29, 35, 51, 57, 62, 83, 98, 150, 159, 166, 181, 191, 196, 283], "ζ = 1/4": [17, 17, 32, 32, 36, 44, 51, 57, 85, 92, 95, 141, 170, 173, 180, 185, 201, 278], "ζ = 3/8*": [21, 22, 30, 37, 41, 42, 49, 62, 68, 78, 90, 163, 167, 185, 190, 193, 204, 275], "ζ = 1/2": [22, 25, 25, 33, 38, 43, 47, 55, 66, 67, 86, 151, 186, 190, 197, 201, 203, 275]}, "(0, 0, ζ)": {"ζ = 0": [0, 0, 0, 14, 14, 25, 25, 28, 28, 71, 95, 153, 153, 160, 160, 187, 217, 316], "ζ = 1/4*": [2, 2, 14, 14, 19, 24, 24, 30, 30, 67, 96, 152, 152, 161, 161, 185, 219, 316], "ζ = 1/2": [3, 3, 15, 15, 22, 22, 31, 31, 36, 59, 97, 150, 150, 163, 163, 181, 222, 316], "ζ = 3/4*": [4, 4, 14, 14, 22, 22, 32, 32, 44, 59, 93, 149, 149, 164, 164, 178, 225, 315], "ζ = 1": [5, 5, 14, 14, 22, 22, 33, 33, 42, 64, 90, 148, 148, 164, 164, 177, 226, 315]}}, "density_of_states": {"bin_width_cm-1": 20, "percent_of_modes": [3, 20, 16, 8, 11, 2, 3, 5, 9, 9, 5, 1, 0, 3, 2, 0], "percent_imaginary": 2.0}, "mean_frequency_cm-1": null, "zero_point_energy_meV_per_atom": null, "vibrational_entropy_J_per_K_mol_atoms": null, "isochoric_heat_capacity_J_per_K_mol_atoms": null}, "ground_state": {"method": "r²SCAN", "program": "our DFT code", "energy_above_hull_meV_per_atom": 15, "magnetic_order": "none"}, "notes_on_the_results": {"notes": ["There are imaginary modes at 2 of the 10 wavevectors that were calculated. The lowest calculated mode is 24i cm⁻¹ at q = (1/2, 0, 0). It has 91% of its kinetic energy on F, and moves the atoms mostly perpendicular to c. F moves furthest. So the crystal would probably distort at 0 K, unless zero-point motion prevents it. Heat can make such a structure stable, which harmonic phonons can't show.", "The sums over the modes don't count as values, since they need every mode to be real. With every imaginary mode, which is 2.0% of all, taken as a real one of the same size, the sums over the zone give a mean frequency of 104 cm⁻¹, a zero-point energy of 19.3 meV per atom, and at 298 K an entropy of 50.5 and a heat capacity of 24.2 J/(K·mol of atoms). The lowest gap in the spectrum runs from 226 to 275 cm⁻¹."]}, "run_times": {"this_property": ["Our DFT code, r²SCAN single point, 9 runs (6 atoms, 256 k-points): 11 to 48 s each on 4 vCPUs (Intel Xeon), summing to 4.5 min.", "Our DFT code, r²SCAN single point, 34 runs: from 6 s (12 atoms, 128 k-points) to 41 s (24 atoms, 64 k-points) on 16 vCPUs, summing to 11 min.", "Our DFT code, r²SCAN DFPT permittivity and Born charges with their ground state (6 atoms, 147 k-points, further k-points of its own for the field's response): 46 s on 4 vCPUs (Intel Xeon).", "phonopy, phonon spectrum and thermal properties from given force constants (6 atoms): 3 s on 4 vCPUs (AMD EPYC).", "phonopy, phonon density of states from given force constants (6 atoms): 2 s on 4 vCPUs (AMD EPYC).", "phonopy, phonon dispersion from given force constants (6 atoms): 2 s on 4 vCPUs (AMD EPYC).", "Together these used 3.3 vCPU-hours."]}}